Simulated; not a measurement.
{"formula": "FeCoAl2", "space_group": "P4/mmm", "property": "electric field gradients and quadrupole couplings", "method": {"name": "r²SCAN", "program": "dft", "known_error": "In our tests on 74 crystals, none a known magnet or with a U, 83 quadrupole couplings lay typically 10% from the measured ones, but small ones can be far off, and in four salts with nearly degenerate d orbitals Fe's Mössbauer splittings were mostly 1.6 to 3 times too large."}, "notes": ["The gradients are for atoms at rest. Vzz is the tensor's principal value of largest size. A coupling is the size of eQVzz/h, for the isotope's tabulated quadrupole moment Q (Stone, IAEA, INDC(NDS)-0833, 2021).", "The gradients are those of the magnetic state, whose order, uneven filling of the orbitals or slight distortion can give a site a gradient or an asymmetry that the structure's symmetry forbids. Where it makes a site's atoms differ, the largest is given. An NQR line leaves out the hyperfine field of that order, which would split it.", "The remaining notes are on the crystal's structure and ground state.", "r²SCAN puts the magnetic metals Cr, Fe and Co too low in energy beside many of their compounds, so one that has been made can seem unstable, most of all where that element is among its competing phases.", "r²SCAN can give a metal moments that are too large, or that the real one lacks, and can choose the wrong order."], "caution": "Some of these results are doubtful; see the notes after them.", "structure": {"cell": {"a": 2.781, "c": 6.177}, "sites": [["Fe", "1a", 0, 0, 0], ["Co", "1b", 0, 0, 0.5], ["Al", "2h", 0.5, 0.5, 0.2642]], "relaxed_in": "r²SCAN", "starting_structure": "a calculated one from the Alexandria database"}, "values": {"sites": {"Fe": {"Vzz_1e21_V_per_m2": -3.49, "asymmetry": 0.0}, "Co": {"Vzz_1e21_V_per_m2": 2.96, "asymmetry": 0.0, "isotope": "59Co", "quadrupole_coupling_size_MHz": 30.0, "highest_NQR_line_MHz": 6.44}, "Al": {"Vzz_1e21_V_per_m2": -0.5, "asymmetry": 0.0, "Vzz_axis": "along c", "isotope": "27Al", "quadrupole_coupling_size_MHz": 1.77, "highest_NQR_line_MHz": 0.53}}}, "ground_state": {"method": "r²SCAN", "program": "dft", "energy_above_hull_meV_per_atom": 15, "magnetic_order": "antiferromagnetic"}, "notes_on_the_results": {"notes": ["By Löwdin's projections, Al's p orbital along the axis of Vzz holds 0.87 electrons, and the two across it 0.79 each on average. These counts move charge from anions to cations, so they compare only between sites with like neighbours, and to about 0.03 electron. In our tests an imbalance of under 0.2 electron followed the gradient poorly.", "At Fe and Co, a coarser mesh of k-points may change the gradient by up to a quarter, or by 0.04 × 10²¹ V/m² where it is small."]}, "run_times": {"this_property": ["r²SCAN single point with electric field gradients, 2 runs (8 atoms, spin-polarised): 15 s (1,792 k-points) and 23 s (4,050 k-points) on 16 vCPUs (AMD EPYC).", "r²SCAN single point (8 atoms, 968 k-points, spin-polarised): 29 s on 4 vCPUs (AMD EPYC).", "Together these used 12 vCPU-minutes."]}}